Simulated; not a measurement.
{"formula": "SrLaAl3O7", "space_group": "Cmm2", "property": "Seebeck coefficient against doping and temperature", "of": {"carriers": "electrons"}, "method": {"name": "Boltzmann equation at a constant relaxation time, on r²SCAN's bands with spin–orbit coupling", "program": "The DFT code and BoltzTraP2 26.3.1", "known_error": "In our only tests with gaps over 1 eV in r²SCAN, on three oxides and TiCoSb, whose gaps reach 2.2 eV, it fell short of all 14 measured coefficients, typically by a third."}, "notes": ["BoltzTraP2 interpolated the bands from 91 k-points that symmetry leaves distinct, and misses further points near the edges by about 2 meV.", "Each mass is that of one parabolic band with as many electrons and the same conductivity or Seebeck coefficient. The Seebeck mass is null where no such band was found.", "The values without an axis are for grains of all orientations side by side.", "While one sign of carrier conducts, the coefficient depends on how the relaxation time changes with energy, and not on its length. The second set of values has scattering in proportion to the density of states, which in doped crystals missed measurements by more, nearly always falling short, and sometimes had the wrong sign.", "The highest power factor is sought among the dopings of 10¹⁷ to 10²¹ per cm³ that give the coefficient the carriers' own sign, and leave the Fermi level within 0.5 eV of the gap.", "Doping only moves the Fermi level in the static crystal's bands, which is crude at 10²¹ per cm³. Phonon drag and polarons are left out, and whether the crystal can be so doped or so heated isn't calculated.", "The remaining notes are on the crystal's structure and ground state.", "The gap in r²SCAN is typically 20 to 30% too narrow, by our tests."], "values": {"net_doping_per_cm3": [1e+18, 1e+19, 1e+20, 1e+21], "seebeck_coefficient_microvolt_per_K": {"300 K": [-404, -213, -69, 28], "600 K": [-493, -298, -122, 1], "900 K": [-559, -362, -177, -37]}, "seebeck_coefficient_with_scattering_by_density_of_states_microvolt_per_K": {"300 K": [-352, -168, -40, 88], "600 K": [-441, -247, -78, 55], "900 K": [-508, -312, -130, 13]}, "seebeck_coefficient_by_axis_microvolt_per_K": {"a": {"300 K": [-404, -213, -69, 32], "600 K": [-493, -298, -121, 3], "900 K": [-558, -361, -176, -36]}, "b": {"300 K": [-403, -213, -68, 26], "600 K": [-493, -297, -122, -1], "900 K": [-558, -362, -177, -38]}, "c": {"300 K": [-404, -214, -70, 26], "600 K": [-494, -298, -122, -1], "900 K": [-559, -363, -178, -39]}}, "conductivity_over_relaxation_time_1e18_per_ohm_m_s": {"300 K": [0.055, 0.54, 4.9, 13], "600 K": [0.05, 0.49, 4.4, 13], "900 K": [0.034, 0.33, 2.8, 9.9]}, "conductivity_over_relaxation_time_by_axis_1e18_per_ohm_m_s": {"a": {"300 K": [0.058, 0.57, 5.2, 13], "600 K": [0.053, 0.52, 4.6, 13], "900 K": [0.036, 0.35, 3.0, 10]}, "b": {"300 K": [0.053, 0.52, 4.7, 13], "600 K": [0.048, 0.47, 4.2, 12], "900 K": [0.033, 0.32, 2.7, 9.5]}, "c": {"300 K": [0.053, 0.53, 4.9, 13], "600 K": [0.049, 0.48, 4.3, 13], "900 K": [0.034, 0.33, 2.8, 9.9]}}, "fermi_level_above_the_conduction_band_bottom_eV": {"300 K": [-0.06, 0.01, 0.15, 0.42], "600 K": [-0.17, -0.04, 0.12, 0.36], "900 K": [-0.33, -0.15, 0.05, 0.29]}, "conductivity_mass_in_electron_masses": {"300 K": [0.52, 0.52, 0.57, 2.1], "600 K": [0.57, 0.57, 0.64, 2.2], "900 K": [0.83, 0.84, 1.0, 2.8]}, "seebeck_mass_in_electron_masses": {"300 K": [0.5, 0.5, 0.51, null], "600 K": [0.5, 0.5, 0.49, null], "900 K": [0.55, 0.55, 0.56, 0.42]}, "highest_power_factor_over_relaxation_time_1e10_W_per_m_K2_s": {"300 K": 2.8, "600 K": 6.8, "900 K": 8.9}, "doping_at_that_power_factor_per_cm3": {"300 K": 3e+19, "600 K": 6e+19, "900 K": 1e+20}, "seebeck_coefficient_at_that_power_factor_microvolt_per_K": {"300 K": -138, "600 K": -156, "900 K": -177}, "gap_of_these_bands_eV": 5.09}, "structure": {"cell": {"a": 11.126, "b": 11.202, "c": 5.23}, "sites": [["Sr", "4d", 0.161, 0, 0], ["La", "4e", 0, 0.3363, 0.0176], ["Al", "4c", 0.25, 0.25, 0.5092], ["Al", "4d", 0.357, 0, 0.547], ["Al", "4e", 0, 0.1431, 0.4715], ["O", "2a", 0, 0, 0.3463], ["O", "2b", 0, 0.5, 0.6904], ["O", "4d", 0.3664, 0, 0.215], ["O", "4e", 0, 0.1496, 0.8021], ["O", "8f", 0.1238, 0.2134, 0.3189], ["O", "8f", 0.2082, 0.3742, 0.6951]], "relaxed_in": "r²SCAN", "starting_structure": "a calculated one from the Materials Project"}, "ground_state": {"method": "r²SCAN", "program": "dft", "energy_above_hull_meV_per_atom": 2, "magnetic_order": "none"}, "notes_on_the_results": {"notes": ["The bands have a gap of 5.09 eV, against a gap of 5.10 eV without spin–orbit coupling. r²SCAN puts empty f bands too low and filled ones too high, so these results would be unreliable if the narrow f bands of La lay near a band edge, which this calculation doesn't tell.", "Within 0.3 eV of their bottom, the conduction bands have minima at Γ (one valley)."]}, "run_times": {"this_property": ["r²SCAN+SOC single point with band energies, 3 runs (24 atoms, 24 k-points): from 77 s (bands at 27 k-points) to 1.9 min (bands at 71 k-points) on 16 vCPUs (Intel Xeon), summing to 4.8 min.", "BoltzTraP2, band interpolation and Boltzmann transport (24 atoms, 66 bands, 91 irreducible k-points): 7 s on 4 vCPUs (AMD EPYC).", "BoltzTraP2, band interpolation and search for valleys (24 atoms, 66 bands, 91 irreducible k-points): 2 s on 4 vCPUs (AMD EPYC).", "Together these used 77 vCPU-minutes."]}}